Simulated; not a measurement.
{"formula": "BaGe2O5", "space_group": "Cmce", "property": "point defect", "of": {"defect": "Co on Ge's site", "site": ["Ge", "8f", 0, 0.1721, 0.8176]}, "method": {"name": "HSE06 supercell at one k-point, with the atoms held where r²SCAN left them after a search in PBEsol, and corrected for its size", "program": "VASP 6.6.1, with our DFT code for the band gap and the permittivities, and pydefect 0.10.1 for the correction", "known_error": "Twelve levels of V to Ni in five semiconductors, none an oxide or halide, lay 0.2 eV too near the valence band on average and up to 0.75."}, "notes": ["Where Co has a partly filled d or f shell, its levels are less sure, since its structures and spins are r²SCAN's, and a hybrid too can misplace such a shell.", "Only the nearest neighbours are listed, so longer bonds may be left out.", "The remaining notes are on the crystal's structure and ground state.", "The measured crystal that matches it was made under high pressure, and may be only metastable at normal pressure.", "The gap in r²SCAN is typically 20 to 30% too narrow, by our tests."], "caution": "Some of these results are doubtful; see the notes after them.", "values": {"host_band_gap_eV": 3.91, "stable_charges": [1, 0, -1, -2], "transition_levels": [{"charges": "+1/0", "above_valence_band_eV": 0.4, "below_conduction_band_eV": 3.51}, {"charges": "0/-1", "above_valence_band_eV": 1.51, "below_conduction_band_eV": 2.4}, {"charges": "-1/-2", "above_valence_band_eV": 3.17, "below_conduction_band_eV": 0.74}]}, "structure": {"cell": {"a": 5.546, "b": 9.874, "c": 14.359}, "sites": [["Ba", "8f", 0, 0.1629, 0.0806], ["Ge", "8f", 0, -0.0041, 0.359], ["Ge", "8f", 0, 0.1721, 0.8176], ["O", "8e", 0.25, 0.2536, 0.25], ["O", "8f", 0, -0.0055, 0.2386], ["O", "8f", 0, 0.1676, 0.3989], ["O", "16g", 0.2437, 0.0903, 0.9063]], "relaxed_in": "r²SCAN", "starting_structure": "a measured one from the Crystallography Open Database"}, "ground_state": {"method": "r²SCAN", "program": "our DFT code", "energy_above_hull_meV_per_atom": 29, "magnetic_order": "none"}, "notes_on_the_results": {"notes": ["Charges from +1 to −3 were calculated, in a supercell of 96 atoms whose images lie 9.7 Å apart. There, at one mean-value k-point, away from Γ, VASP relaxed 23 defect structures with PBEsol, and then, with r²SCAN, the best at each charge that the defect held. A relaxation stops, often at its first step in the second functional, once it is predicted to gain under 4 meV more in the first or 8 meV in the second, and that gain is counted. One that runs out of steps may have up to 50 meV left. The size correction (after Kumagai and Oba) uses a static permittivity of 11.1 to 14.9 by axis. Of two sites it is on the one that is lowest at a charge of −1, by 1.69 eV in PBEsol. Its other charges were started only there, and on another site its levels may differ.", "VASP then ran HSE06 on four of the defect's structures and on the perfect cell, with the atoms held. Those are the states that were stable in r²SCAN or might become so, and the hybrid hasn't tested any other charge. The valence-band top is the perfect cell's highest level, moved by r²SCAN's step from its k-point to the true top, and the gap of 3.9 eV is HSE06's by our DFT code.", "As the Fermi level rises through the gap, the defect's charge goes from +1 to 0, then −1, then −2. (+1/0) lies 0.40 eV above the valence-band top and 3.51 eV below the conduction-band bottom. (0/−1) lies 1.51 eV above the valence-band top and 2.40 eV below the conduction-band bottom. (−1/−2) lies 3.17 eV above the valence-band top and 0.74 eV below the conduction-band bottom.", "Counting from the valence-band top, the study from r²SCAN's energies, in the same gap, has (+1/0) at 1.12 eV; (0/−1) at 2.04 eV; (−1/−2) at 3.81 eV.", "At a charge of −1, it has 6 O at 1.83 to 2.01 Å, where Ge had 6 O at 1.83 to 2.02 Å. At a charge of −2, with three unpaired electrons and 91% of the atoms' spin on one Co, it has 6 O at 1.95 to 2.19 Å, where Ge had 6 O at 1.83 to 2.02 Å. At a charge of 0, with one unpaired electron and 87% of the atoms' spin on one Co, it has 6 O at 1.78 to 1.99 Å, where Ge had 6 O at 1.83 to 2.02 Å. At a charge of +1, with two unpaired electrons and 68% of the atoms' spin on one Co, it has 6 O at 1.78 to 2.00 Å, where Ge had 6 O at 1.83 to 2.02 Å.", "HSE06 often makes so wide a gap too narrow, by a few tenths of an eV or, in the widest, by over 2 eV, so levels may lie further from one edge or both than is given, and one just inside the true gap may be missed."]}, "run_times": {"this_property": ["Our DFT code, r²SCAN single point (32 atoms, 32 k-points): 18 s on 4 vCPUs (AMD EPYC).", "Our DFT code, HSE06 single point (32 atoms, 32 k-points): 2.7 min on 16 vCPUs (AMD EPYC).", "Our DFT code, r²SCAN single point with band energies (32 atoms, 54 k-points, bands at 4 k-points): 33 s on 4 vCPUs (AMD EPYC).", "Our DFT code, r²SCAN DFPT Γ-point phonons, permittivity and Born charges with their ground state (32 atoms, 50 k-points, further k-points of its own for the field's response): 3.4 min on 16 vCPUs (AMD EPYC).", "pydefect, finite-size charge corrections, 27 runs: 2 to 3 s each on 4 vCPUs, summing to 64 s.", "Its runs, timed or not, include those on the perfect crystal, and the semilocal search for the defect's structures."]}}